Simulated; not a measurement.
{"formula": "ZrAl3", "space_group": "I4/mmm", "property": "relaxed structure and ground state", "method": {"name": "r²SCAN", "program": "dft", "in_general": "The crystal is relaxed with density functional theory in a plane-wave PAW code, using r²SCAN, a meta-GGA functional, with spin. DFT starts from a learned potential's guess (PET-MAD or PET-OMat) where that lies near the starting structure, and from the starting structure too where the guess goes far. A few collinear magnetic orders are tried wherever a moment survives, and the relaxation keeps the starting symmetry unless such an order lowers it. All this is at 0 K, for perfectly ordered crystals, without zero-point energy, spin–orbit coupling, a Hubbard U or long-range dispersion forces."}, "values": {"volume_Å3_per_atom": 17.23, "density_g_per_cm3": 4.15, "formation_energy_eV_per_atom": -0.525, "cohesive_energy_eV_per_atom": 4.64, "band_gap_eV": 0.0, "magnetic_order": "none"}, "structure": {"cell": {"a": 4.001, "c": 17.23}, "sites": [["Zr", "4e", 0, 0, 0.1189], ["Al", "4c", 0, 0.5, 0], ["Al", "4d", 0, 0.5, 0.25], ["Al", "4e", 0, 0, 0.3746]], "relaxed_in": "r²SCAN", "starting_structure": "a measured one from the Crystallography Open Database", "before_relaxation": {"space_group": "I4/mmm", "cell": {"a": 3.999, "c": 17.283}, "sites": [["Zr", "4e", 0, 0, 0.1189], ["Al", "4c", 0, 0.5, 0], ["Al", "4d", 0, 0.5, 0.25], ["Al", "4e", 0, 0, 0.375]]}}, "measured": ["Measured at an unlisted temperature: a = 3.999 Å and c = 17.283 Å (Ma et al., Acta Crystallographica B, 1992; COD 2100751). The relaxed volume is 0.2% smaller. In the measured cell, the relaxed fractional coordinates put every atom within 0.01 Å of its measured place."], "notes_on_the_results": {"notes": ["Relaxed ZrAl₃: space group I4/mmm, 8 atoms in the primitive cell, 17.23 Å³ per atom, 4.15 g/cm³", "Neighbours: Zr has 12 Al (4 at 2.83, 4 at 2.86 and 4 at 3.02 Å) [cuboctahedron]. Al1 has 8 Al (4 at 2.83 and 4 at 2.94 Å) and 4 Zr at 2.86 Å [cuboctahedron]. Al2 has 8 Al (4 at 2.83 and 4 at 2.93 Å) and 4 Zr at 3.02 Å [cuboctahedron]. Al3 has 4 Zr at 2.83 Å and 8 Al (4 at 2.93 and 4 at 2.94 Å) [cuboctahedron].", "Formation energy: −0.525 eV per atom, from ω-Zr (space group P6/mmm, lower in r²SCAN than its usual form) and fcc Al (space group Fm-3m).", "Cohesive energy: 4.64 eV per atom, from free atoms. The elements' own are Zr 5.69, Al 3.59. The calculated values leave out spin–orbit coupling, which lowers the cohesive energy of this crystal by 0.02 eV per atom, to 4.62. That estimate has only the changes in the elements' own cohesive energies.", "Magnetism: no moments survive from a start with parallel spins.", "Band gap (r²SCAN): none, so it is a metal. The density of states at the Fermi level, averaged over about 0.1 eV, is 0.24 per eV per atom."]}, "run_times": {"this_calculation": ["r²SCAN single point, 4 runs (8 atoms): from 3 s (64 k-points, spin-polarised) to 8 s (576 k-points) on 4 vCPUs, summing to 18 s.", "r²SCAN relaxation (8 atoms, 243 k-points, 5 steps): 6 s on 4 vCPUs (Intel Xeon 6975P-C).", "r²SCAN single point with band energies (8 atoms, 400 k-points, bands at 157 k-points): 9 s on 4 vCPUs (AMD EPYC 9R45).", "Together these used 2.2 vCPU-minutes."]}}